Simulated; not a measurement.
{"formula": "BiGaTe3", "space_group": "P2_1/m", "property": "effective masses", "method": {"name": "r²SCAN+rVV10 without spin–orbit coupling or phonons, as the bare bands' conductivity masses, averaged over each edge's carriers at 300 K", "program": "The DFT code and BoltzTraP2 26.3.1"}, "notes": ["A carrier's mass is the harmonic mean over directions.", "The distance to the next band is the least at one k-point, among the states within 0.1 eV of the edge.", "Spin–orbit coupling on its heavy atoms can change the masses markedly.", "Coordinates of k are in the reciprocal axes of the conventional cell.", "The remaining notes are on the crystal's structure and ground state.", "Without spin–orbit coupling, the gap in r²SCAN+rVV10 of a compound of Pb, Bi or Po can be far wider than the real one, as it is in PbTe and Bi₂Te₃.", "With spin–orbit coupling a gap in r²SCAN+rVV10 is usually too narrow, so it needn't be nearer the real one than the gap without."], "caution": "Some of these results are doubtful; see the notes after them.", "values": {"electron_mass_mₑ": 0.23, "electron_masses_by_direction_mₑ": {"at 6° from the normal to the bc plane": 0.15, "along b": 0.18, "at 6° from c": 1.4}, "electron_density_of_states_mass_mₑ": 0.45, "effective_density_of_conduction_states_at_300_K_per_cm3": 7.5e+18, "conduction_bottom_at": "near k = (0.01, 0, −0.2)", "distance_to_the_next_conduction_band_eV": 0.38, "hole_mass_mₑ": 0.65, "hole_masses_by_direction_mₑ": {"along b": 0.23, "at 4° from a": 4.9, "at 4° from the normal to the ab plane": 15}, "hole_density_of_states_mass_mₑ": 1.8, "effective_density_of_valence_states_at_300_K_per_cm3": 6e+19, "valence_top_at": "zone-boundary point k = (0, 0, 0.5)", "distance_to_the_next_valence_band_eV": 0.32}, "structure": {"cell": {"a": 8.191, "b": 4.143, "c": 10.774, "beta": 92.12}, "sites": [["Bi", "2e", 0.2087, 0.25, 0.0696], ["Ga", "2e", 0.4518, 0.25, 0.6191], ["Te", "2e", 0.0113, 0.25, 0.8165], ["Te", "2e", 0.5032, 0.25, 0.853], ["Te", "2e", 0.7176, 0.25, 0.4783]], "relaxed_in": "r²SCAN+rVV10", "starting_structure": "a calculated one from the Alexandria database"}, "ground_state": {"method": "r²SCAN+rVV10", "program": "dft", "energy_above_hull_meV_per_atom": 110, "magnetic_order": "none"}, "notes_on_the_results": {"notes": ["Spin–orbit coupling may invert these bands, which would make these masses false.", "The remaining notes are on the crystal's structure and ground state.", "Spin–orbit coupling takes the ground state's density of states at the Fermi level from 0.00 to 0.07 per eV per atom."], "on_the_method": {"known_error": "Spin–orbit coupling takes much of this crystal's gap, so these masses can be far off, which our tests don't cover."}}, "run_times": {"this_property": ["r²SCAN+rVV10 single point with band energies, 6 runs (10 atoms, 72 k-points): from 9 s (bands at 46 k-points) to 33 s (bands at 320 k-points) on 16 vCPUs (AMD EPYC), summing to 2.4 min.", "r²SCAN+rVV10 single point with band energies (10 atoms, 72 k-points, bands at 1 k-point): 12 s on 4 vCPUs (AMD EPYC).", "BoltzTraP2, band interpolation and Boltzmann transport (10 atoms, 4 bands, 723 irreducible k-points): 21 s on 4 vCPUs (Intel Xeon).", "Together these used 41 vCPU-minutes."]}}